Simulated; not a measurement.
{"title": "On YF₃(010), one Y atom takes 2 I in exchange for the surface's halide", "sort": "ligand exchange", "process": "A model of a step in thermal atomic layer etching. Materials and reagents are varied systematically, so this pair needn't be a known or workable etch.", "surface": "YF₃(010). The reacting atom is one of the top Y atoms, chosen for its low coordination. It starts with 8 F as neighbours, of which no F is terminal.", "notation": "Each energy is that of its equation's right side less the left, so it's negative where energy is released. What isn't in square brackets is a gas.", "series": [{"series": "On fluorides and fluorinated surfaces, a metal atom takes 2 I in exchange for the surface's halide", "what_changes": "the surface", "here": "YF₃(010)"}, {"series": "On YF₃(010), one Y atom takes 2 of an anionic ligand in exchange for the surface's halide", "what_changes": "the ligand", "here": "I"}, {"series": "On YF₃(010), one Y atom takes one I after another", "what_changes": "their number", "here": 2}], "method": {"slab": "The slab was cut from the crystal, at r²SCAN+rVV10's lattice, as a stoichiometric and nonpolar one whose ending the learned potential PET-MAD chose. Both its sides were relaxed in r²SCAN+rVV10 before its lowest atoms were held. For this record DFT relaxed all but the 36 held atoms of the slab's 144 (Y₃₆F₁₀₈), in a periodic cell of 13.02 by 13.46 Å at 71° (1.66 nm²) that is 30 Å high.", "dft": "Plane-wave PAW DFT in our DFT code, with a cutoff of 570 eV (around which the plane waves fade out), the Γ point alone, Gaussian smearing of 0.02 eV and a dipole correction. Each gas is one molecule in a box, at the same cutoff. Structures were converged on r²SCAN+rVV10's own forces, to 0.03 eV/Å unless a doubt says otherwise, by our optimiser, in which a learned potential only chooses the next point. Each energy is then a single point with a search for lower electronic states, magnetic ones included. The values in HSE06-D3(BJ), rev-vdW-DF2, RPBE and ωB97M-V are such single points on r²SCAN+rVV10's structures, and not those methods' own minima or saddles. RPBE has no dispersion term, so can put a state that dispersion binds, as it does a large adsorbed molecule, far too high.", "search": "Each changed surface was searched with the potential PET-MAD-S 1.6, learned from r²SCAN without spin, with D3(BJ) added, in 144 to 480 relaxations from random starts, short hot dynamics, ligands placed anew and hops of anions. Only forms in which every ligand is whole and bonded to the reacting atom, and no other metal atom has moved by over 1.6 Å, were counted. Those counts include a deeper search, from new starts and with more moves of anions, for the surface with 2 I on its Y atom and 2 F fewer and the surface without its Y atom and 3 F. The vacancy was also searched without the limit on moves, which gained 0.1 eV at most. Molecules' shapes and spins were searched with the learned potential OrbMol-v2. DFT relaxed the lowest one or few of each, and its own lowest is given. A lower form may exist.", "crystal": "The bulk crystal is YF₃ in the space group Pnma, relaxed in r²SCAN+rVV10, with a 4×3×5 mesh of k-points."}, "known_errors": ["This sort missed our check against the temperatures at which chlorosilanes and TiCl₄ begin to etch fluoride powders, which tests only an order. Over 17 cases, the energy of an atom's whole removal from one flat face in r²SCAN+rVV10 put 28 of 38 like pairs (74%) in the measured order, where the mark was 75% and chance gives 50%. Those cases rest on seven slabs, and no other ligand or sort of surface was tested.", "A search with twice the effort and another seed led DFT to a form of one of the changed surfaces over 0.1 eV lower in 11 of 46 repeated cases (by up to 1.33 eV). Those repeats were made without any deeper search. On halides, slabs with 1.5 to 2.1 times the atoms changed 12 cases' energies by 0.076 eV on average (2.1% of their mean size), and by at most 0.22. VASP, on the same structures and where it found the same total moments, changed 26 cases' energies by 0.035 eV on average (1.3% of their mean size), and by at most 0.18. A finer k-mesh changed 24 cases' energies by 0.007 eV on average (0.2% of their mean size), and by at most 0.08.", "With two or more ligands on the atom, one search alone can miss a far lower form. ", "Molecules and crystals passed our check of the changes between like cases, against measured or tabulated enthalpies, which include the vibrations that these energies lack. r²SCAN+rVV10's mean errors, with their shares of the enthalpies' mean size, were 0.17 eV (5%) for 19 sublimations of halides, 0.10 eV (9%) for 13 gaseous dimers and adducts, 0.31 eV (33%) for 9 gas reactions that each exchange two to four F for Cl (half of it from InF₃ alone) and 0.33 eV (35%) for 4 reactions that form gaseous acetylacetonates. In the first two groups its values mostly lie above the enthalpies. On r²SCAN+rVV10's structures the four shares were 4, 8, 50 and 52% in HSE06-D3(BJ); 11, 10, 39 and 46% in rev-vdW-DF2; 43, 42, 41 and 53% in RPBE; 4, 5, 35 and 24% in ωB97M-V.", "Energies are electronic ones, extrapolated to no smearing, with no zero-point, thermal or entropy terms and no spin–orbit coupling. They hold for this slab and coverage, and the slab's size wasn't varied for this case.", "These are differences between minima. No barrier was calculated, nor any decomposition of the ligands, and each gas is the one written molecule, though some would condense or form larger ones."], "values": [{"quantity": "energy to take up the last ligand from its acid", "definition": "[the surface with 1 I on its Y atom and 1 F fewer] + HI → [the surface with 2 I on its Y atom and 2 F fewer] + HF", "eV": {"r²SCAN+rVV10": 0.19, "HSE06-D3(BJ)": -0.06, "rev-vdW-DF2": 0.28, "RPBE": 0.55, "ωB97M-V": 0.12}, "agreement": "The 4 methods with dispersion disagree on the sign, and span 0.34 eV, or 179% of r²SCAN+rVV10's value. RPBE, without dispersion, has the same sign as r²SCAN+rVV10."}, {"quantity": "energy for the atom to leave with its ligands", "definition": "[the surface with 2 I on its Y atom and 2 F fewer] → [the surface without its Y atom and 3 F] + YFI₂", "eV": {"r²SCAN+rVV10": 6.32, "HSE06-D3(BJ)": 6.02, "rev-vdW-DF2": 5.37, "RPBE": 2.73, "ωB97M-V": 6.54}, "agreement": "The 4 methods with dispersion agree on the sign, and span 1.17 eV, or 19% of r²SCAN+rVV10's value. RPBE, without dispersion, has the same sign as r²SCAN+rVV10."}, {"quantity": "energy for the atom to leave as its plain halide", "definition": "[the starting surface] → [the surface without its Y atom and 3 F] + YF₃", "eV": {"r²SCAN+rVV10": 6.57, "HSE06-D3(BJ)": 5.97, "rev-vdW-DF2": 5.6, "RPBE": 3.51, "ωB97M-V": 6.66}, "agreement": "The 4 methods with dispersion agree on the sign, and span 1.06 eV, or 16% of r²SCAN+rVV10's value. RPBE, without dispersion, has the same sign as r²SCAN+rVV10."}, {"quantity": "energy of the whole removal from this site", "definition": "[the starting surface] + 2 HI → [the surface without its Y atom and 3 F] + YFI₂ + 2 HF", "eV": {"r²SCAN+rVV10": 6.67, "HSE06-D3(BJ)": 5.9, "rev-vdW-DF2": 5.91, "RPBE": 3.76, "ωB97M-V": 6.78}, "agreement": "The 4 methods with dispersion agree on the sign, and span 0.88 eV, or 13% of r²SCAN+rVV10's value. RPBE, without dispersion, has the same sign as r²SCAN+rVV10."}, {"quantity": "energy of the whole removal from the bulk crystal", "definition": "[one Y atom's share of the bulk crystal] + 2 HI → YFI₂ + 2 HF", "eV": {"r²SCAN+rVV10": 4.92, "HSE06-D3(BJ)": 4.43, "rev-vdW-DF2": 4.43, "RPBE": 2.87, "ωB97M-V": 4.94}, "agreement": "The 4 methods with dispersion agree on the sign, and span 0.51 eV, or 10% of r²SCAN+rVV10's value. RPBE, without dispersion, has the same sign as r²SCAN+rVV10."}, {"quantity": "energy to take up the last ligand from another reagent", "definition": "[the surface with 1 I on its Y atom and 1 F fewer] + SiI₄ → [the surface with 2 I on its Y atom and 2 F fewer] + SiFI₃", "eV": {"r²SCAN+rVV10": -0.38, "HSE06-D3(BJ)": -0.43, "rev-vdW-DF2": -0.22, "RPBE": 0.07, "ωB97M-V": -0.45}, "agreement": "The 4 methods with dispersion agree on the sign, and span 0.23 eV, or 61% of r²SCAN+rVV10's value. RPBE, without dispersion, has the opposite sign to r²SCAN+rVV10."}, {"quantity": "energy of the whole removal from this site by that reagent", "definition": "[the starting surface] + 2 SiI₄ → [the surface without its Y atom and 3 F] + YFI₂ + 2 SiFI₃", "eV": {"r²SCAN+rVV10": 5.53, "HSE06-D3(BJ)": 5.15, "rev-vdW-DF2": 4.91, "RPBE": 2.8, "ωB97M-V": 5.63}, "agreement": "The 4 methods with dispersion agree on the sign, and span 0.72 eV, or 13% of r²SCAN+rVV10's value. RPBE, without dispersion, has the same sign as r²SCAN+rVV10."}], "notes": ["With 2 I, a ligand is mainly bonded to a neighbouring Y atom."], "states": {"about": "All of these are r²SCAN+rVV10's, unless a key names another method. An atom's number is its place in the cell, and a bonded neighbour is any atom within about 1.3 times the sum of the covalent radii. A slab's gap and edges are those of the whole thin slab at its k-points, surface states and underside included, so they aren't the material's own. Where a molecule has no bound empty level, its LUMO is a state of its box. The dipole is the whole cell's, and is positive where its positive end is on top. Numbers differ from state to state. Positions are those of the reacting atom, its ligands and their bonded neighbours, or of the atoms around a vacancy, with the vacuum along +z.", "each": [{"state": "the starting surface", "formula": "Y₃₆F₁₀₈", "bonded_neighbours_Å": {"Y27": "8 F at 2.22 to 2.46"}, "bonds_that_tie_it_to_the_surface_Å": {"Y27": [2.22, 2.22, 2.26, 2.27, 2.28, 2.32, 2.39, 2.46]}, "bader_charges_e": {"Y27": 2.43}, "gap_eV": {"r²SCAN+rVV10": 7.86, "HSE06-D3(BJ)": 9.2}, "band_edges_from_the_vacuum_eV": {"r²SCAN+rVV10": {"highest_filled": -9.48, "lowest_empty": -1.62}, "HSE06-D3(BJ)": {"highest_filled": -10.58, "lowest_empty": -1.39}}, "dipole_e_Å": 0.01, "positions_Å": "Y27 10.50 5.57 14.11; F57 12.57 6.51 14.15; F61 10.30 7.43 12.80; F67 8.23 6.51 14.16; F95 11.31 3.32 14.16; F101 11.38 5.33 11.98; F102 9.23 4.24 12.80; F124 10.25 7.39 15.37; F128 9.29 4.20 15.37"}, {"state": "the surface with 1 I on its Y atom and 1 F fewer", "formula": "Y₃₆IF₁₀₇", "other_starts_relaxed_by_dft_lie_higher_by_eV": [0.0], "bonded_neighbours_Å": {"Y27": "F127 2.22, F102 2.24, F57 2.28, F61 2.28, F101 2.29, F95 2.31, F67 2.48, I144 3.13"}, "bonds_that_tie_it_to_the_surface_Å": {"Y27": [2.22, 2.24, 2.28, 2.28, 2.29, 2.31, 2.48]}, "ligands'_bonds_to_metal_atoms_Å": ["I: I144–Y8 3.64, I144–Y11 3.18, I144–Y27 3.13"], "rise_from_its_starting_place_Å": -0.01, "bader_charges_e": {"Y27": 2.38, "I144": -0.68}, "gap_eV": {"r²SCAN+rVV10": 5.33, "HSE06-D3(BJ)": 6.11}, "dipole_e_Å": -0.18}, {"state": "the surface with 2 I on its Y atom and 2 F fewer", "formula": "Y₃₆I₂F₁₀₆", "other_starts_relaxed_by_dft_lie_higher_by_eV": [0.01, 0.06], "bonded_neighbours_Å": {"Y27": "F126 2.21, F101 2.26, F57 2.30, F100 2.31, F61 2.31, F94 2.32, F67 2.57, I143 3.15, I144 3.63"}, "bonds_that_tie_it_to_the_surface_Å": {"Y27": [2.21, 2.26, 2.3, 2.31, 2.31, 2.32, 2.57]}, "ligands'_bonds_to_metal_atoms_Å": ["I: I143–Y8 3.60, I143–Y11 3.13, I143–Y27 3.15", "I: I144–Y25 3.09, I144–Y27 3.63, I144–Y35 3.18"], "rise_from_its_starting_place_Å": 0.04, "bader_charges_e": {"Y27": 2.36, "I143": -0.67, "I144": -0.67, "sum over the ligands": -1.34}, "gap_eV": {"r²SCAN+rVV10": 5.03, "HSE06-D3(BJ)": 5.76}, "band_edges_from_the_vacuum_eV": {"r²SCAN+rVV10": {"highest_filled": -7.08, "lowest_empty": -2.05}, "HSE06-D3(BJ)": {"highest_filled": -7.49, "lowest_empty": -1.73}}, "dipole_e_Å": -0.33, "positions_Å": "Y8 13.29 8.74 14.15; Y11 9.03 8.81 14.08; Y25 13.34 2.25 14.10; Y27 10.63 5.42 14.15; Y35 14.87 5.63 14.08; F57 12.67 6.46 13.97; F61 10.36 7.37 12.95; F67 8.32 6.55 14.28; F94 11.26 3.20 14.00; F100 11.37 5.29 11.97; F101 9.22 4.26 12.83; F126 9.34 4.12 15.38; I143 10.74 7.60 16.42; I144 13.21 4.27 16.43"}, {"state": "HI", "formula": "HI", "bonded_neighbours_Å": {"H1": "I2 1.61"}, "bader_charges_e": {"H1": -0.06, "I2": 0.06}}, {"state": "HF", "formula": "HF", "bonded_neighbours_Å": {"H1": "F2 0.92"}, "bader_charges_e": {"H1": 0.72, "F2": -0.72}}, {"state": "the surface without its Y atom and 3 F", "formula": "Y₃₅F₁₀₅", "other_starts_relaxed_by_dft_lie_higher_by_eV": [0.08, 0.15], "bonded_neighbours_Å": {"F100": "Y27 2.15, Y29 2.22", "F60": "Y11 2.14, Y12 2.28", "F99": "Y12 2.16, Y26 2.18", "F124": "Y11 2.20, Y30 2.24", "F93": "Y25 2.17, Y27 2.21", "Y27": "F100 2.15, F96 2.20, F93 2.21, F103 2.22, F107 2.28, F125 2.28, F102 2.41", "Y11": "F60 2.14, F124 2.20, F70 2.23, F121 2.24, F64 2.25, F66 2.28, F57 2.48", "F56": "Y8 2.17, Y34 2.24"}, "gap_eV": {"r²SCAN+rVV10": 7.24, "HSE06-D3(BJ)": 8.47}, "dipole_e_Å": 0.33, "positions_Å": "Y11 9.01 8.77 13.99; Y27 9.16 2.35 14.03; F56 13.67 7.05 15.16; F60 10.40 7.58 12.88; F93 11.24 2.96 14.44; F99 11.41 5.34 11.85; F100 9.31 4.11 12.81; F124 8.19 6.81 14.54"}, {"state": "YFI₂", "formula": "YI₂F", "bonded_neighbours_Å": {"Y1": "F2 1.95, I3 2.83, I4 2.83"}, "bader_charges_e": {"Y1": 2.11, "F2": -0.73, "I3": -0.69, "I4": -0.69}, "homo_lumo_gap_eV": {"r²SCAN+rVV10": 3.7, "HSE06-D3(BJ)": 4.18}, "positions_Å": "Y1 8.15 8.28 8.44; F2 8.39 6.35 8.36; I3 8.51 9.56 10.94; I4 7.49 9.65 6.06"}, {"state": "YF₃", "formula": "YF₃", "bonded_neighbours_Å": {"Y1": "F2 1.99, F4 1.99, F3 1.99"}, "bader_charges_e": {"Y1": 2.32, "F4": -0.77}}, {"state": "SiI₄", "formula": "SiI₄", "bonded_neighbours_Å": {"Si1": "I5 2.44, I3 2.44, I2 2.44, I4 2.44"}, "bader_charges_e": {"Si1": 2.04, "I5": -0.51}}, {"state": "SiFI₃", "formula": "SiI₃F", "bonded_neighbours_Å": {"Si1": "F2 1.58, I5 2.42, I3 2.42, I4 2.42"}, "bader_charges_e": {"Si1": 2.5, "F2": -0.87, "I5": -0.54}}]}, "run_times": ["r²SCAN+rVV10 relaxation in our DFT code, with the learned potential PET-MAD choosing the steps, 12 runs (140 to 144 atoms): 48 to 148 s each on 16 vCPUs (AMD EPYC, Intel Xeon).", "r²SCAN+rVV10 single point in our DFT code, with a search for lower electronic states, 12 runs (140 to 144 atoms): 97 to 628 s each on 16 vCPUs (AMD EPYC, Intel Xeon, Intel Xeon 6975P-C).", "search for low forms with the learned potential PET-MAD and D3(BJ), 7 runs (140 to 144 atoms): 1,408 to 5,103 s each on 16 vCPUs (AMD EPYC, Intel Xeon).", "search for low forms with the learned potential PET-MAD and D3(BJ) (144 atoms): 2,673 s on 32 vCPUs (AMD EPYC).", "rev-vdW-DF2 single point in our DFT code, with a search for lower electronic states, 5 runs (140 to 144 atoms): 47 to 79 s each on 16 vCPUs (AMD EPYC).", "RPBE single point in our DFT code, with a search for lower electronic states, 5 runs (140 to 144 atoms): 35 to 78 s each on 16 vCPUs (AMD EPYC, Intel Xeon 6975P-C).", "HSE06-D3(BJ) single point in our DFT code, with a search for lower electronic states, 2 runs (140 to 144 atoms): 19 to 22 s each on one H200.", "ωB97M-V single point in our DFT code, with a search for lower electronic states, 2 runs (140 to 144 atoms): 54 s each on one H200.", "HSE06-D3(BJ) single point in our DFT code, with a search for lower electronic states, 3 runs (140 to 144 atoms): 21 s each on one H100.", "ωB97M-V single point in our DFT code, with a search for lower electronic states, 3 runs (140 to 144 atoms): 56 to 102 s each on one H100.", "search for a molecule's low forms with the learned potential OrbMol-v2, 6 runs (2 to 5 atoms): 9 to 16 s each on 8 vCPUs (AMD EPYC, Intel Xeon).", "r²SCAN+rVV10 relaxation of a molecule in our DFT code, with the learned potential OrbMol-v2 choosing the steps, 6 runs (2 to 5 atoms): 12 to 32 s each on 16 vCPUs (AMD EPYC, Intel Xeon).", "r²SCAN+rVV10 single point of a molecule in our DFT code, with a search for lower electronic states, 6 runs (2 to 5 atoms): 32 to 59 s each on 8 vCPUs (AMD EPYC, AMD EPYC 9755).", "rev-vdW-DF2 single point of a molecule in our DFT code, with a search for lower electronic states, 6 runs (2 to 5 atoms): 18 to 101 s each on 8 vCPUs (AMD EPYC, Intel Xeon).", "RPBE single point of a molecule in our DFT code, with a search for lower electronic states, 6 runs (2 to 5 atoms): 9 to 20 s each on 8 vCPUs (AMD EPYC, AMD EPYC 9755).", "HSE06-D3(BJ) single point of a molecule in our DFT code, with a search for lower electronic states, 3 runs (2 to 4 atoms): 19 to 25 s each on 8 vCPUs (AMD EPYC).", "ωB97M-V single point of a molecule in our DFT code, with a search for lower electronic states, 3 runs (2 to 4 atoms): 66 to 103 s each on 8 vCPUs (AMD EPYC).", "HSE06-D3(BJ) single point of a molecule in our DFT code, with a search for lower electronic states (4 atoms): 9 s on one H100.", "ωB97M-V single point of a molecule in our DFT code, with a search for lower electronic states (4 atoms): 13 s on one H100.", "HSE06-D3(BJ) single point of a molecule in our DFT code, with a search for lower electronic states, 2 runs (5 atoms): 11 to 17 s each on one H200.", "ωB97M-V single point of a molecule in our DFT code, with a search for lower electronic states, 2 runs (5 atoms): 18 to 20 s each on one H200.", "r²SCAN+rVV10 single point of the bulk crystal in our DFT code, with a search for lower electronic states (16 atoms): 11 s on 16 vCPUs (AMD EPYC).", "rev-vdW-DF2 single point of the bulk crystal in our DFT code, with a search for lower electronic states (16 atoms): 7 s on 16 vCPUs (AMD EPYC).", "RPBE single point of the bulk crystal in our DFT code, with a search for lower electronic states (16 atoms): 6 s on 16 vCPUs (AMD EPYC).", "HSE06-D3(BJ) single point of the bulk crystal in our DFT code, with a search for lower electronic states (16 atoms): 19 s on one H100.", "ωB97M-V single point of the bulk crystal in our DFT code, with a search for lower electronic states (16 atoms): 21 s on one H100."]}